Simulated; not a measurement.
{"formula": "Zr2Co", "space_group": "I4/mcm", "property": "magnetocrystalline anisotropy and orbital moments", "method": {"name": "r²SCAN with spin–orbit coupling, in the projected form, by second variation, summed by tetrahedra", "program": "dft", "known_error": "On 20 ferromagnetic metals in our tests, given their measured structures and orders, it had the measured easy direction for 16 and the anisotropy constant within a factor of two for 10, but another order can reverse its sign. r²SCAN has no unique form for spins that can tilt. On 60 random magnets with small cells, in the DFT code but with smearing, older PAW data and coarser k-meshes, the spin–orbit part in its multicollinear form, which we trust less, differed from the projected form's by a median of 21%, and had the other sign for 6. In the projected form, second variation came within 10% of self-consistent runs for 56 of the 58 of those that had both."}, "notes": ["The anisotropy is for 0 K, and includes the dipolar energy. We haven't tested the orbital moments against measurements.", "The remaining notes are on the crystal's structure and ground state.", "r²SCAN puts the magnetic metals Cr, Fe and Co too low in energy beside many of their compounds, so one that has been made can seem unstable, most of all where that element is among its competing phases.", "r²SCAN can give a metal moments that are too large, or that the real one lacks, and can choose the wrong order."], "caution": "The crystal's structure or ground state is in some doubt; see the notes after the results.", "structure": {"cell": {"a": 6.318, "c": 5.598}, "sites": [["Zr", "8h", 0.1752, 0.6752, 0], ["Co", "4a", 0, 0, 0.25]], "relaxed_in": "r²SCAN", "starting_structure": "a measured one from the Crystallography Open Database"}, "values": {"anisotropy_constant_MJ_per_m3": 0.056, "anisotropy_energy_meV_per_magnetic_atom": 0.019, "easy_axis": "[110]", "hard_axis": "[1 −1 0]", "direction_is_clear_of_the_k_point_error": true, "orbital_moments_μB": {"spins along [110]": {"Co": 0.039}, "spins along c": {"Co": 0.046}}}, "ground_state": {"method": "r²SCAN", "program": "dft", "energy_above_hull_meV_per_atom": 46, "magnetic_order": "antiferromagnetic"}, "notes_on_the_results": {"notes": ["In the calculated order, spins are opposed in all of the Co–Co pairs at 2.80 Å. The real crystal's pattern can be another.", "Spin–orbit coupling is added to the collinear state by second variation. In r²SCAN the spin moments within atomic spheres are Co ±0.93 μB.", "The easiest direction is [110]. Spins along c cost 0.0194 meV per magnetic atom more, and along [1 −1 0], the hardest, 0.0352. The barrier between the first two is K = 0.056 MJ/m³, to within about 0.005 from the k-points and how they are summed. The order has less symmetry than the crystal, and this is for the domain whose spins are reversed by the shortest step along [1 −1 1] and kept by that along [111].", "In meV per magnetic atom, the energy along c less that along [110] is made of +0.0155 from spin–orbit coupling in second variation with smearing, +0.0002 from removing the smearing and +0.0037 from the dipolar fields between the atoms (without a sample's shape). Half the change in each element's spin–orbit energy is Zr +0.0004, Co +0.0147. That splits what two elements cause together equally between them, and would add up to the first part if second order were exact.", "Orbital moments are means over a site's atoms, projected on orthogonalised (Löwdin) atomic orbitals, in second variation, and positive where parallel to the atom's spin.", "The dipolar part is summed over the spin density of the run without spin–orbit coupling. It leaves out each atom's field on itself, taking an atom to be all the points that lie nearest to it. With touching spheres as the atoms, it would be +0.0028 meV per magnetic atom, in place of +0.0037.", "In its projected form, r²SCAN sees the spin density only along the direction that is being tested, so a tilt of the spins away from that direction has no exchange field.", "The finest k-mesh has 1,440 points. The directions' energies are summed on it by tetrahedra, which have no smearing but converge more slowly with the k-mesh. The density, the spin and orbital moments and the elements' shares have a Gaussian smearing of 0.1 eV. The PAW data and the cutoff, of 561 eV, are the defaults of the DFT code.", "The remaining notes are on the crystal's structure and ground state.", "Learned potentials relaxed some other structures of this formula and put them higher, and DFT didn't calculate them, so one may still be lower.", "In its magnetic order, a distortion strains the crystal by up to 0.2%, which is averaged out in the structure that is given."]}, "run_times": {"this_property": ["r²SCAN single point (12 atoms, 180 k-points, spin-polarised): 83 s on 4 vCPUs (Intel Xeon).", "NumPy and SciPy, dipolar sum over the spin density: 12 s on 4 vCPUs (Intel Xeon).", "r²SCAN single point with force-theorem magnetic anisotropy, continued from the converged state (12 atoms, 180 k-points, 1,440-point k-mesh for the non-self-consistent bands, spin-polarised): 12 min on 4 vCPUs (Intel Xeon).", "Together these used 54 vCPU-minutes."]}}